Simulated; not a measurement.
{"formula": "Ti2TaNi2Al5", "space_group": "P4/mbm", "property": "relaxed structure and formation energy", "method": {"name": "r²SCAN", "program": "dft", "known_error": "On alloys and other crystals with few anions or none in our tests, it missed measured formation enthalpies by 0.05 eV per atom and volumes by 1.5% on average. Its competing phases and elements may have used any of our builds. Put on one zero, their energies agreed within 0.13 meV per atom in nine of ten, but about one magnetic run in fifty ended in another state."}, "notes": ["A learned potential took the relaxation's first steps, and DFT finished it. No distortion of lower symmetry was looked for, except any that an order of spins or orbitals brings, so the crystal may be unstable against one.", "The values with spin–orbit coupling rest on a further run, with no atom moved. All the others leave it out.", "The hull is built from a list of measured and predicted phases of these elements, in the same method. Most of those were relaxed by a learned potential and then loosely by DFT, which in a few left the potential's cell as it was.", "In our tests the cohesive energies of 22 transition metals missed by 0.4 eV per atom on average, and a compound carries its elements' errors in proportion.", "The states at the Fermi level are averaged over about 0.1 eV.", "A label such as Al1 counts that element's sites, in the structure's order.", "Our list of phases has no other structure of this formula, so none was compared."], "values": {"formation_energy_eV_per_atom": -0.457, "energy_above_hull_meV_per_atom": 104, "cohesive_energy_eV_per_atom": 4.92, "band_gap_eV": 0.0, "states_at_fermi_level_per_eV_per_atom": 0.65, "unenhanced_sommerfeld_coefficient_mJ_per_K2_per_mol_of_atoms": 1.53, "density_g_per_cm3": 5.99, "volume_Å3_per_atom": 14.66, "magnetic_order": "none", "formation_energy_with_spin_orbit_eV_per_atom": -0.455, "band_gap_with_spin_orbit_eV": 0.0, "states_at_fermi_level_with_spin_orbit_per_eV_per_atom": 0.65, "dimensions_of_bonding": 3, "is_polar": false, "nearest_neighbours_Å": {"Ni–Al": 2.45, "Ti–Ni": 2.49, "Ta–Al": 2.74}, "neighbours": {"Ti": "3 Ni (1 at 2.49 and 2 at 2.61 Å), 10 Al (2 at 2.92, 4 at 2.95 and 4 at 3.06 Å) and 2 Ta at 3.18 Å", "Ta": "8 Al at 2.74 Å and 4 Ti at 3.18 Å", "Ni": "6 Al (2 at 2.45 and 4 at 2.49 Å), 3 Ti (1 at 2.49 and 2 at 2.61 Å) and 1 Ni at 2.92 Å", "Al1": "4 Ni at 2.45 Å, 4 Al at 2.58 Å and 4 Ti at 2.92 Å", "Al2": "2 Ni at 2.49 Å, 4 Al (1 at 2.58, 1 at 2.69 and 2 at 2.71 Å), 2 Ta at 2.74 Å and 4 Ti (2 at 2.95 and 2 at 3.06 Å)"}, "shortest_distances_of_other_pairs_Å": {"Ta–Ni": 3.45, "Ti–Ti": 3.92, "Ta–Ta": 3.92}, "lowest_mixture_of_other_formulas": [{"formula": "Ta2NiAl3", "space_group": "P6_3/mmc", "share_of_atoms": 0.3, "formation_energy_eV_per_atom": -0.532, "structure_is_from": "Alexandria"}, {"formula": "Ti2NiAl3", "space_group": "P6_3/mmc", "share_of_atoms": 0.273, "formation_energy_eV_per_atom": -0.544, "structure_is_from": "the Materials Project"}, {"formula": "Ti6Ni7Al16", "space_group": "Fm-3m", "share_of_atoms": 0.264, "formation_energy_eV_per_atom": -0.604, "structure_is_from": "the Materials Project"}, {"formula": "Ti4Ni3Al5", "space_group": "Amm2", "share_of_atoms": 0.164, "formation_energy_eV_per_atom": -0.569, "structure_is_from": "our own calculations"}], "energy_above_that_mixture_meV_per_atom": 104}, "structure": {"cell": {"a": 8.643, "c": 3.925}, "sites": [["Ti", "4g", 0.1768, 0.6768, 0], ["Ta", "2a", 0, 0, 0], ["Ni", "4g", 0.3806, 0.8806, 0], ["Al", "2c", 0, 0.5, 0.5], ["Al", "8j", 0.0701, 0.2099, 0.5]], "relaxed_in": "r²SCAN", "before_relaxation": {"source": "a calculated one from the Alexandria database", "space_group": "P4/mbm", "cell": {"a": 8.706, "c": 3.947}, "sites": [["Ti", "4g", 0.1769, 0.6769, 0], ["Ta", "2a", 0, 0, 0], ["Ni", "4g", 0.3805, 0.8805, 0], ["Al", "2c", 0, 0.5, 0.5], ["Al", "8j", 0.07, 0.2094, 0.5]]}}, "notes_on_the_results": {"notes": ["The formation energy is relative to ω-Ti (lower in r²SCAN than its usual form), bcc Ta, ferromagnetic fcc Ni and fcc Al.", "No lower state came from starting with parallel or opposed spins."]}, "run_times": {"relaxation_and_ground_state": ["The learned potential PET-OMat, first guess at the structure, which DFT may not use (20 atoms): 9 s on 4 vCPUs (AMD EPYC).", "r²SCAN single point, 5 runs (20 atoms): from 19 s (108 k-points, light settings) to 40 s (32 k-points, spin-polarised) on 4 vCPUs (Intel Xeon), summing to 2.8 min.", "r²SCAN single point, 6 runs: from 13 s (20 atoms, 108 k-points, spin-polarised, light settings) to 41 s (40 atoms, 54 k-points, spin-polarised, light settings) on 16 vCPUs (Intel Xeon), summing to 2.5 min.", "r²SCAN relaxation (20 atoms, 126 k-points, 6 steps): 17 s on 16 vCPUs (Intel Xeon).", "r²SCAN single point with band energies (20 atoms, 160 k-points, bands at 103 k-points): 23 s on 16 vCPUs (Intel Xeon).", "r²SCAN single point with density of states (20 atoms, 64 k-points, 512-point k-mesh for the density of states): 12 s on 16 vCPUs (Intel Xeon).", "r²SCAN+SOC single point with density of states (20 atoms, 64 k-points, 512-point k-mesh for the density of states): 53 s on 16 vCPUs (Intel Xeon).", "Together these used 79 vCPU-minutes."]}}